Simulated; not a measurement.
{"material": "amorphous SiO₂/largely crystalline HfO₂ with an oxide layer of 75% Be and 25% Ta", "family": "dipole layers between amorphous silica and largely crystalline hafnia", "design": {"dopant": "Be", "codopant": "Ta", "share": 25}, "added_cations_1e14_per_cm2": {"Be": 5.44, "Ta": 1.81}, "method": "Learned potentials made this structure. NEP89 quenched the two films, and PET-MAD relaxed them, and then, with every mass set to 25 u, melted the middle of the stack at 5000 K, held it at 3200 K for 4.5 ps, cooled it to 1400 K in 9 ps and then to 100 K, and relaxed it. r²SCAN at 500 eV (PAW, Γ point, dipole correction) then relaxed it for up to 12 steps, towards 0.12 eV/Å. Atoms tagged 0 stayed where the potentials put them, and those tagged 2 moved as one body. The undoped stacks' and crystalline oxides' values were calculated beforehand in the DFT code, with the same PAW files. A threshold shift is the vacuum step of a blank, which is the same stack with a layer of HfO₂, less this stack's.", "check_against_measurements": "This method missed its check: for six elements, differences between mean shifts were 0.32 V off, where 0.25 was allowed and predicting no change gives 0.44. That supports a large change's direction, and not its size. The other quantities are unchecked. No measured shift was compared for Be.", "limits": "There is no silicon channel, gate metal or fixed charge, and the layer was put at the interface by hand. The potentials have no explicit long-range electrostatics. PET-MAD's energies favour large dipoles more than r²SCAN's do, so it probably exaggerates differences between layers. The slab's free faces can set its gap. The melt's height is fixed by an assumed volume for each oxide, which the added thickness mostly repeats.", "note": "This is one small glass. Its step scatters from glass to glass by 0.6 to 1.2 V, depending on the layer, so only the mean of many is a prediction. A state's shares are as the DFT code divides it among the atoms, and another division would give other shares.", "zero_of_the_shifts": "The blank only adds HfO₂ to HfO₂, which should shift nothing, yet its vacuum step lies 0.26 ± 0.05 V from that of the stack with no layer, for an unknown cause. So the zero of these shifts is unsure by about that much, and those from the blank were mostly more negative than the measured ones.", "threshold_shift_of_all_cells_V": {"mean": 0.172, "standard_error": 0.075, "cells": 128, "mean_from_the_stack_with_no_layer": 0.437}, "r2SCAN": {"vacuum_step_hafnia_less_silica_eV": -1.702, "slab_gap_eV": 4.055, "highest_filled_state_shares": {"Si": 0.0, "O": 0.96, "Hf": 0.04, "Ta": 0.0, "Be": 0.0}, "lowest_empty_state_shares": {"Si": 0.0, "O": 0.41, "Hf": 0.32, "Ta": 0.26, "Be": 0.01}, "threshold_shift_V": 0.086, "largest_force_left_eV_per_angstrom": 0.094, "dopants": {"Be": {"effective_coordination_number": 3.46, "oxygen_bond_angstrom": 1.605, "share_of_its_oxygens_on_Si": 0.41, "share_of_its_oxygens_on_Hf": 0.59}, "Ta": {"effective_coordination_number": 4.12, "oxygen_bond_angstrom": 1.871, "share_of_its_oxygens_on_Si": 0.0, "share_of_its_oxygens_on_Hf": 0.89}}, "Si_O_Si_bridges": 43, "oxygens_on_one_Si": 10, "O_O_bonds": 0}, "structure_from_the_learned_potentials": {"cell_angstrom": [10.5, 10.5, 28.0], "elements": "Si O Si O O O O O O Si O O O O Si Si O Si O Si O O O O Si O Si Si O O Si O O Si Si Si O O O Si O Si O O O Si Si Si Si O O O O O O O O O O O Si Si O O Si O O Si O O O O Hf O O O O O O O O O O O Hf Hf Hf O Hf O O O O O Hf Hf O O Hf O Hf O O O Hf O O O O Hf Hf O O Hf O O O O Hf Hf O O Hf Hf O O Hf O O Hf O O O Hf Hf O O O Hf O Hf O Hf O O Ta Be O O O Be O Be O Be O O Be O O O Ta Be", "tags": "1110101011001010111000011000011000001001101011011110011011100010000111001111212221121112122211122121222212112221222121112112111221111221122122221111111111111111111", "positions_angstrom": [[6.581, 9.192, 10.751], [10.092, 1.502, 10.256], [3.797, 9.626, 11.508], [9.895, 1.526, 6.112], [1.413, 4.625, 12.538], [2.95, 8.216, 5.39], [3.492, 8.752, 12.821], [3.954, 6.67, 8.815], [0.984, 8.655, 14.19], [8.852, 2.416, 10.81], [7.539, 0.433, 5.344], [5.524, 9.154, 5.315], [1.706, 7.191, 11.74], [8.316, 4.594, 7.756], [7.192, 7.317, 13.055], [4.426, 3.384, 8.638], [3.74, 2.58, 12.792], [7.276, 4.231, 8.926], [1.941, 2.734, 10.255], [0.412, 2.685, 6.655], [1.203, 8.597, 7.302], [1.874, 0.763, 8.28], [1.94, 2.366, 6.239], [7.541, 5.377, 10.047], [8.594, 5.385, 11.268], [10.326, 4.081, 6.09], [7.068, 9.426, 5.785], [8.041, 10.284, 8.385], [0.317, 2.795, 8.284], [5.888, 8.192, 9.675], [2.542, 1.464, 12.798], [9.375, 7.399, 7.336], [2.1, 6.208, 6.884], [9.219, 7.242, 5.718], [4.06, 9.236, 6.045], [2.875, 1.327, 7.09], [8.136, 1.82, 12.15], [3.12, 4.274, 8.31], [8.546, 5.795, 5.393], [7.22, 2.689, 13.225], [7.437, 8.382, 11.839], [1.636, 7.568, 6.112], [7.769, 5.862, 12.562], [5.764, 4.244, 8.285], [7.743, 2.88, 9.729], [4.606, 3.619, 11.763], [8.265, 1.59, 6.221], [4.405, 8.186, 9.026], [0.713, 6.95, 10.491], [4.66, 3.029, 10.23], [7.593, 10.159, 9.919], [0.289, 7.352, 5.185], [3.415, 0.221, 6.046], [9.837, 6.348, 11.062], [3.433, 8.926, 10.094], [9.588, 9.929, 8.049], [9.363, 3.893, 11.486], [5.377, 10.036, 11.456], [8.301, 7.663, 14.219], [7.849, 1.303, 7.8], [10.303, 8.498, 8.099], [2.657, 5.803, 8.359], [1.46, 5.95, 9.449], [7.112, 9.356, 7.417], [8.732, 4.411, 6.212], [4.313, 8.902, 7.596], [8.168, 8.371, 5.184], [1.005, 1.822, 9.342], [2.796, 0.386, 11.645], [0.177, 8.224, 9.645], [4.19, 2.051, 7.736], [7.878, 3.098, 5.719], [3.29, 2.356, 15.724], [4.244, 8.715, 15.319], [6.585, 5.054, 16.229], [4.804, 6.826, 17.253], [0.764, 4.201, 22.815], [10.187, 1.626, 14.621], [4.266, 4.201, 22.815], [0.765, 9.45, 22.816], [9.517, 1.792, 20.806], [4.017, 0.518, 19.115], [1.299, 0.206, 19.197], [7.766, 9.449, 22.815], [8.414, 4.833, 15.846], [10.035, 7.572, 15.021], [5.878, 1.34, 18.33], [4.267, 9.45, 22.815], [0.641, 0.302, 15.532], [6.016, 9.767, 20.996], [6.014, 1.794, 20.806], [9.517, 9.766, 20.995], [6.079, 3.234, 18.295], [3.472, 3.136, 17.676], [2.558, 6.71, 18.602], [2.515, 8.299, 22.386], [4.262, 7.009, 22.753], [1.956, 6.453, 16.722], [9.517, 3.05, 22.388], [8.367, 3.628, 14.1], [4.266, 5.634, 21.285], [7.768, 4.2, 22.816], [7.768, 7.008, 22.756], [4.267, 1.76, 22.762], [8.351, 10.084, 17.398], [2.516, 4.519, 20.997], [3.095, 8.687, 18.337], [0.664, 6.163, 19.112], [9.517, 4.514, 20.993], [6.016, 3.049, 22.389], [9.517, 8.299, 22.387], [8.788, 8.549, 18.635], [0.766, 7.008, 22.76], [4.267, 0.388, 21.29], [2.51, 7.045, 20.802], [3.982, 5.459, 19.107], [0.767, 1.759, 22.761], [9.716, 9.32, 16.039], [2.215, 5.374, 15.125], [0.033, 3.458, 13.729], [2.518, 1.797, 20.807], [4.886, 1.282, 16.376], [9.364, 2.343, 18.607], [2.516, 3.051, 22.39], [9.909, 0.914, 17.382], [7.798, 0.785, 19.104], [2.212, 1.986, 18.728], [6.017, 4.517, 20.997], [6.017, 7.043, 20.804], [5.011, 4.67, 17.42], [7.922, 5.741, 19.146], [0.635, 3.069, 18.951], [6.418, 1.766, 14.218], [7.767, 0.384, 21.288], [0.766, 5.636, 21.286], [9.283, 6.573, 16.772], [6.251, 9.465, 17.533], [7.766, 1.758, 22.758], [0.768, 0.387, 21.289], [3.93, 4.398, 15.624], [7.768, 5.634, 21.286], [9.519, 7.042, 20.804], [6.016, 8.3, 22.386], [2.517, 9.771, 20.998], [2.463, 0.904, 14.331], [9.314, 6.794, 18.706], [4.329, 7.874, 13.884], [1.568, 3.449, 15.078], [1.117, 2.209, 12.51], [7.289, 1.167, 16.706], [2.087, 7.991, 13.131], [5.716, 7.319, 13.582], [6.248, 1.35, 15.613], [6.137, 3.574, 12.375], [2.589, 5.77, 12.304], [8.966, 3.696, 17.261], [10.421, 5.48, 14.705], [1.586, 3.434, 11.54], [3.862, 5.024, 11.776], [2.893, 6.637, 13.785], [1.991, 1.197, 16.794], [4.655, 8.608, 17.062], [2.662, 9.93, 19.255]]}, "structure_after_r2SCAN": {"cell_angstrom": [10.5, 10.5, 28.0], "elements": "Si O Si O O O O O O Si O O O O Si Si O Si O Si O O O O Si O Si Si O O Si O O Si Si Si O O O Si O Si O O O Si Si Si Si O O O O O O O O O O O Si Si O O Si O O Si O O O O Hf O O O O O O O O O O O Hf Hf Hf O Hf O O O O O Hf Hf O O Hf O Hf O O O Hf O O O O Hf Hf O O Hf O O O O Hf Hf O O Hf Hf O O Hf O O Hf O O O Hf Hf O O O Hf O Hf O Hf O O Ta Be O O O Be O Be O Be O O Be O O O Ta Be", "tags": "1110101011001010111000011000011000001001101011011110011011100010000111001111212221121112122211122121222212112221222121112112111221111221122122221111111111111111111", "positions_angstrom": [[6.609, 9.119, 10.737], [10.093, 1.435, 10.207], [3.815, 9.526, 11.489], [9.895, 1.526, 6.112], [1.54, 4.494, 12.716], [2.95, 8.216, 5.39], [3.474, 8.651, 12.79], [3.954, 6.67, 8.815], [0.957, 8.451, 14.15], [8.84, 2.327, 10.755], [7.539, 0.433, 5.344], [5.524, 9.154, 5.315], [1.7, 7.065, 11.724], [8.316, 4.594, 7.756], [7.196, 7.208, 13.033], [4.426, 3.384, 8.638], [3.652, 2.47, 12.724], [7.279, 4.213, 8.919], [1.907, 2.751, 10.276], [0.412, 2.685, 6.655], [1.203, 8.597, 7.302], [1.874, 0.763, 8.28], [1.94, 2.366, 6.239], [7.549, 5.319, 10.075], [8.599, 5.272, 11.3], [10.326, 4.081, 6.09], [7.068, 9.426, 5.785], [8.041, 10.284, 8.385], [0.317, 2.795, 8.284], [5.923, 8.153, 9.63], [2.491, 1.315, 12.686], [9.375, 7.399, 7.336], [2.1, 6.208, 6.884], [9.219, 7.242, 5.718], [4.06, 9.236, 6.045], [2.875, 1.327, 7.09], [8.098, 1.635, 12.029], [3.12, 4.274, 8.31], [8.546, 5.795, 5.393], [7.118, 2.38, 13.131], [7.45, 8.252, 11.796], [1.636, 7.568, 6.112], [7.752, 5.721, 12.591], [5.764, 4.244, 8.285], [7.74, 2.848, 9.698], [4.578, 3.5, 11.732], [8.265, 1.59, 6.221], [4.435, 8.166, 9.002], [0.687, 6.878, 10.476], [4.653, 2.943, 10.2], [7.607, 10.122, 9.925], [0.289, 7.352, 5.185], [3.415, 0.221, 6.046], [9.848, 6.235, 11.094], [3.449, 8.85, 10.077], [9.588, 9.929, 8.049], [9.347, 3.767, 11.514], [5.396, 9.934, 11.465], [8.327, 7.557, 14.169], [7.849, 1.303, 7.8], [10.303, 8.498, 8.099], [2.657, 5.803, 8.359], [1.44, 5.907, 9.426], [7.112, 9.356, 7.417], [8.732, 4.411, 6.212], [4.313, 8.902, 7.596], [8.168, 8.371, 5.184], [1.008, 1.82, 9.335], [2.806, 0.289, 11.516], [0.142, 8.166, 9.651], [4.19, 2.051, 7.736], [7.878, 3.098, 5.719], [3.18, 1.975, 15.611], [4.128, 8.474, 15.29], [6.446, 4.77, 16.136], [4.547, 6.452, 17.12], [0.622, 3.708, 22.617], [10.089, 1.203, 14.466], [4.124, 3.708, 22.617], [0.623, 8.957, 22.618], [9.375, 1.299, 20.608], [3.878, -0.01, 18.898], [1.127, -0.259, 19.02], [7.624, 8.956, 22.617], [8.27, 4.516, 15.731], [10.046, 7.201, 14.941], [5.752, 0.873, 18.12], [4.125, 8.956, 22.618], [0.578, -0.144, 15.355], [5.874, 9.274, 20.798], [5.872, 1.301, 20.608], [9.375, 9.273, 20.797], [6.001, 2.773, 18.076], [3.378, 2.674, 17.565], [2.392, 6.232, 18.337], [2.373, 7.806, 22.188], [4.12, 6.516, 22.555], [1.738, 6.047, 16.446], [9.375, 2.557, 22.19], [8.222, 3.255, 14.061], [4.124, 5.142, 21.087], [7.626, 3.707, 22.618], [7.626, 6.515, 22.558], [4.125, 1.267, 22.565], [8.268, 9.653, 17.249], [2.374, 4.026, 20.799], [2.832, 8.214, 18.186], [0.514, 5.709, 18.905], [9.375, 4.021, 20.795], [5.874, 2.556, 22.191], [9.375, 7.806, 22.189], [8.612, 8.115, 18.512], [0.624, 6.515, 22.562], [4.126, -0.106, 21.092], [2.368, 6.552, 20.604], [3.829, 4.996, 18.919], [0.625, 1.266, 22.564], [9.772, 8.873, 16.055], [2.175, 4.982, 14.84], [-0.123, 3.066, 13.754], [2.376, 1.304, 20.61], [4.777, 0.88, 16.189], [9.208, 1.948, 18.429], [2.374, 2.558, 22.192], [9.77, 0.549, 17.214], [7.676, 0.36, 18.909], [2.057, 1.52, 18.544], [5.875, 4.024, 20.8], [5.875, 6.55, 20.606], [4.915, 4.254, 17.294], [7.772, 5.282, 18.949], [0.501, 2.62, 18.78], [6.298, 1.357, 14.008], [7.625, -0.108, 21.09], [0.624, 5.143, 21.088], [9.149, 6.216, 16.617], [6.119, 9.052, 17.475], [7.624, 1.265, 22.56], [0.626, -0.106, 21.091], [3.822, 4.006, 15.498], [7.626, 5.141, 21.088], [9.377, 6.549, 20.606], [5.874, 7.807, 22.188], [2.375, 9.278, 20.801], [2.403, 0.638, 14.16], [9.158, 6.368, 18.548], [4.283, 7.689, 13.846], [1.419, 3.088, 15.067], [1.067, 2.073, 12.446], [7.163, 0.64, 16.468], [2.093, 7.85, 13.107], [5.717, 7.224, 13.556], [6.122, 0.89, 15.397], [6.083, 3.382, 12.367], [2.639, 5.695, 12.279], [8.85, 3.313, 17.074], [10.207, 5.106, 14.559], [1.591, 3.37, 11.616], [3.888, 4.932, 11.741], [2.935, 6.502, 13.749], [1.901, 0.732, 16.629], [4.484, 8.263, 17.024], [2.468, 9.448, 19.09]]}, "run_times": ["melt and quench of 2 cells with the learned potential PET-MAD, 64 runs (163 atoms): 3,108 to 7,064 s each on 4 vCPUs (AMD EPYC).", "r²SCAN relaxation, 128 runs (163 atoms): 104 to 1,560 s each on 16 vCPUs (AMD EPYC, Intel Xeon).", "HSE06 single point, 4 runs (163 atoms): 369 to 661 s each on 16 vCPUs (AMD EPYC, Intel Xeon)."]}